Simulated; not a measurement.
{"formula": "PdAu2Sb6", "space_group": "P-31m", "property": "Mössbauer parameters", "of": {"nucleus": "197Au"}, "method": {"name": "r²SCAN+rVV10", "program": "dft", "known_error": "Those of linear gold(I) were 11 to 38% too small, and those of square-planar gold(III) up to 1.9 mm/s off, most of all where the measured one is near zero."}, "notes": ["Spin–orbit coupling is left out, which can move the gradients at and beside Au and Sb. In our tests it moved some heavy elements' by next to nothing, and Bi's in Bi₂Se₃ by over half.", "The line was fitted to shifts from −1.47 to +2.45 mm/s, so one outside that range may be further off."], "values": {"sites": {"Au": {"isomer_shift_mm_per_s": null, "quadrupole_splitting_mm_per_s": -0.27, "Vzz_1e21_V_per_m2": -2.56, "asymmetry": 0, "Vzz_axis": "along c"}}}, "structure": {"cell": {"a": 7, "c": 5.388}, "sites": [["Pd", "1a", 0, 0, 0], ["Au", "2d", "1/3", "2/3", 0.5], ["Sb", "6k", 0.3574, 0, 0.2027]], "relaxed_in": "r²SCAN+rVV10", "starting_structure": "a calculated one from the Alexandria database"}, "ground_state": {"method": "r²SCAN+rVV10", "program": "dft", "energy_above_hull_meV_per_atom": 68, "magnetic_order": "none"}, "notes_on_the_results": {"notes": ["The parameters are for atoms at rest. Velocities are for the γ ray of 77.3 keV. The splitting has the sign of eQVzz, for the ground level's tabulated quadrupole moment Q of +547 mb (Stone, IAEA, INDC(NDS)-0833, 2021).", "At Au the isomer shift comes out as +2.93 mm/s.", "By Löwdin's projections in the DFT code, Au's d orbitals hold 9.54 electrons, and dxy + dx²−y² − (dxz + dyz)/2 − dz² is +0.01, with z along the axis of Vzz. These counts move charge from anions to cations, so they compare only between sites with like neighbours, and to about 0.03 electron. A positive imbalance makes Vzz more positive, but uneven p orbitals, which aren't counted, often outweigh it.", "The isomer shift is against a source in Pt, from the density at the nucleus by a straight line that is fitted to the measured shifts of 12 sites. It misses those by nearly a fifth of their range, so the shift isn't given as a value."]}, "run_times": {"this_property": ["r²SCAN+rVV10 single point with electric field gradients (9 atoms, 2,160 k-points): 3.1 min on 4 vCPUs (Intel Xeon).", "r²SCAN+rVV10 single point with electric field gradients on a coarser k-mesh as a check (9 atoms, 972 k-points): 97 s on 4 vCPUs (Intel Xeon).", "r²SCAN+rVV10 single point (9 atoms, 441 k-points): 31 s on 4 vCPUs (AMD EPYC).", "Together these used 21 vCPU-minutes."]}}